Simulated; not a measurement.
{"formula": "Y2Fe3Al", "space_group": "R-3m", "property": "magnetic moments under pressure", "method": {"name": "r²SCAN, from cells of slightly less and more volume with the shape and atoms relaxed, at 0 K", "program": "dft", "known_error": "In our tests of r²SCAN on three strongly magnetic metals, the net moment's fall with pressure was within 12% of the measured one in two of them, but three times too small in YFe₂, and in 29 crystals whose d ln m/d ln V was 1 or more, another meta-GGA found no magnetic order in half, and typically differed by a factor of two in the rest."}, "notes": ["The remaining notes are on the crystal's structure and ground state.", "r²SCAN puts the magnetic metals Cr, Fe and Co too low in energy beside many of their compounds, so one that has been made can seem unstable, most of all where that element is among its competing phases.", "r²SCAN can give a metal moments that are too large, or that the real one lacks, and can choose the wrong order."], "values": {"log_moment_slope_with_log_volume": 0.85, "hydrostatic_bulk_modulus_GPa": 84.4}, "structure": {"cell": {"a": 5.3, "c": 12.952}, "sites": [["Y", "6c", 0, 0, 0.3765], ["Fe", "9d", 0.5, 0, 0.5], ["Al", "3a", 0, 0, 0]], "relaxed_in": "r²SCAN", "starting_structure": "a calculated one from the Materials Project"}, "ground_state": {"method": "r²SCAN", "program": "dft", "energy_above_hull_meV_per_atom": 55, "magnetic_order": "antiferromagnetic"}, "notes_on_the_results": {"notes": ["With 2% less and more volume (steps of 0.02 in ln V), and the shape and atoms relaxed, in the same magnetic order, the pressure changes by +1.75 and −1.62 GPa, which is a bulk modulus of 84.4 GPa. Each 1% of volume changes a by 0.31% and c by 0.38%.", "The integral of the spin density's size, which is 1.66 μB per atom, changes by −1.74% when squeezed and by +1.67% when stretched, so d ln m/d ln V is 0.85."]}, "run_times": {"this_property": ["r²SCAN relaxation in a fixed cell, 5 runs (12 atoms, 500 k-points, spin-polarised): from 8 s (1 step) to 31 s (3 steps) on 16 vCPUs, summing to 80 s."]}}